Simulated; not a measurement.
{"formula": "CsCl", "space_group": "Fm-3m", "property": "band gap", "method": {"name": "HSE06, without phonons or spin–orbit coupling, but for the values that name the coupling", "program": "dft"}, "notes": ["The remaining notes are on the crystal's structure and ground state.", "A real form can lie above another if it is made at high pressure or temperature. DFT can also misrank two forms, as r²SCAN puts rutile above anatase, and hcp Co above bcc."], "values": {"band_gap_eV": 6.25, "gap_type": "indirect", "valence_top_at": "X", "conduction_bottom_at": "Γ", "least_direct_gap_eV": 6.32, "least_direct_gap_at": "Γ", "band_gap_with_spin_orbit_eV": 6.19}, "measured": ["Measured on CsCl (Pm-3m): band gap 8.3 eV.", "Measured on CsCl (Pm-3m): band gap 8.2 eV."], "structure": {"cell": {"a": 6.923}, "sites": [["Cs", "4a", 0, 0, 0], ["Cl", "4b", 0.5, 0.5, 0.5]], "relaxed_in": "r²SCAN+rVV10", "starting_structure": "a calculated one from the Materials Project"}, "ground_state": {"method": "r²SCAN+rVV10", "program": "dft", "energy_above_hull_meV_per_atom": 39, "band_gap_eV": 5.43, "magnetic_order": "none"}, "notes_on_the_results": {"notes": ["The gap with spin–orbit coupling is HSE06's, less the 0.06 eV that the coupling takes from the gap in r²SCAN on this structure.", "The remaining notes are on the crystal's structure and ground state.", "The crystal lies 39 meV per atom above another structure of this formula, a measured one (COD 9008789) in space group Pm-3m."], "on_the_method": {"known_error": "In our tests on 19 halides to which it gave over 6 eV, HSE06 was 2 eV narrower than the measured gap on average."}}, "run_times": {"this_property": ["HSE06 single point (2 atoms, 4×4×4 k-mesh): 4 s on 16 vCPUs (AMD EPYC).", "r²SCAN single point, 2 runs (2 atoms): 4 s (5×5×5 k-mesh) and 4 s (8×8×8 k-mesh) on 4 vCPUs (AMD EPYC).", "r²SCAN single point with band energies, 2 runs (2 atoms, 5×5×5 k-mesh): 5 s (bands at 47 k-points) and 5 s (bands at 12 k-points) on 4 vCPUs (AMD EPYC).", "r²SCAN+SOC single point with band energies (2 atoms, 5×5×5 k-mesh, with a search for the band edges over many further k-points): 6 s on 4 vCPUs (AMD EPYC).", "Together these used 2.7 vCPU-minutes.", "Of these, the runs added for a study of the band edges with spin–orbit coupling (methods run: r²SCAN, r²SCAN+SOC) used 96 vCPU-seconds.", "A calculation may also rest on runs that weren't added for it."]}}